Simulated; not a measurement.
{"formula": "Ta2O5", "space_group": "C2", "property": "electronic permittivity and Born charges", "method": {"name": "HSE06 perturbation theory, with the ions held, on the structure from r²SCAN", "program": "our DFT code", "known_error": "In our tests of HSE06 on 19 crystals without moments, the electronic permittivity was typically 2% from the measured one, and at worst 35% too low."}, "notes": ["The indices and the reflectance, at normal incidence, hold well below the gap and above the vibrations, and the polarisability is by Clausius and Mossotti's relation. A single permittivity is a mean over directions, and the single index and the reflectance follow from the mean electronic permittivity. The principal indices are listed lowest first, and the birefringence is their spread.", "Tensors have x along a and y in the plane of a and b, and a Born tensor is that of the atom at its site's listed position, with a row for each direction of the field. An element's sites are numbered in the structure's order.", "The structure's stability wasn't tested in HSE06.", "The values leave out spin–orbit coupling.", "The remaining notes are on the crystal's structure and ground state.", "The gap in r²SCAN is typically 20 to 30% too narrow, by our tests."], "caution": "The crystal's structure or ground state is in some doubt; see the notes after the results.", "structure": {"cell": {"a": 6.028, "b": 5.129, "c": 5.768, "beta": 118.21}, "sites": [["Ta", "4c", 0.1906, 0, 0.7938], ["O", "2a", 0, 0.7608, 0], ["O", "4c", 0.0751, 0.3295, 0.8522], ["O", "4c", 0.1751, 0.9763, 0.4597]], "relaxed_in": "r²SCAN", "starting_structure": "a calculated one from the Materials Project"}, "values": {"electronic_permittivity": 5.06, "refractive_index": 2.25, "principal_refractive_indices": [2.112, 2.202, 2.424], "birefringence": 0.312, "reflectance_below_the_gap": 0.148, "electronic_polarisability_Å3_per_formula_unit": 10.8, "electronic_permittivity_tensor": [[4.94, 0, 0.29], [0, 4.46, 0], [0.29, 0, 5.78]], "born_charges_e": [{"site": "Ta", "mean": 5.81, "tensor": [[5.49, -0.35, 0.45], [-0.61, 4.86, -0.55], [0.45, 0.42, 7.09]]}, {"site": "O1", "mean": -2.47, "tensor": [[-3.13, 0, -0.17], [0, -2.24, 0], [-0.02, 0, -2.05]]}, {"site": "O2", "mean": -2.42, "tensor": [[-2.32, 1.33, -0.08], [0.74, -2.88, -0.76], [-0.17, -1.37, -2.07]]}, {"site": "O3", "mean": -2.15, "tensor": [[-1.61, 0.05, -0.29], [0.11, -0.86, 0], [-0.27, -0.13, -3.99]]}]}, "measured": ["Measured on Ta2O5 (phase not stated): electronic permittivity 4.84 (from refractive index squared).", "Measured on Ta2O5 (phase not stated): electronic permittivity 4.84 (refractive index squared).", "Measured on Ta2O5 (phase not stated): refractive index 2.28 (at 400 nm).", "Measured on Ta2O5 (phase not stated): refractive index 2.24 (single crystal, at 514.5 nm)."], "ground_state": {"method": "r²SCAN", "program": "our DFT code", "energy_above_hull_meV_per_atom": 413, "magnetic_order": "none"}, "repeats": [{"of": "the electrons' response", "report": ["VASP calculated the response to a field from finite fields in HSE06, on the structure from r²SCAN.", "Electronic permittivity ε∞, with the ions held: 4.46 along b, and from 4.85 to 5.90 in the plane of a and c, with a mean of 5.07. Well below the gap and above the vibrations, the mean gives a refractive index of 2.252, and the birefringence is 0.317.", "Born charges in e, as means over directions: Ta +5.82 (principal values +4.59, +5.63 and +7.25), O1 −2.48 (principal values −3.14, −2.25 and −2.05), O2 −2.43 (principal values −4.03, −2.33 and −0.92), O3 −2.16 (principal values −4.04, −1.59 and −0.84).", "VASP's response to a field is on a fixed k-mesh, and unlike our DFT code's has no test of its own error. We set its finite fields up to 2.5 times as strong as those from which VASP warns of tunnelling."]}], "notes_on_the_results": {"notes": ["The remaining notes are on the crystal's structure and ground state.", "The crystal lies 413 meV per atom above another structure of this formula, one built by analogy with a form of Nb₂O₅, in space group C2/c."]}, "run_times": {"this_property": ["Our DFT code, HSE06 single point (7 atoms, 36 k-points): 14 s on 16 vCPUs (AMD EPYC).", "Our DFT code, HSE06 DFPT permittivity and Born charges with their ground state (7 atoms, 36 k-points, 144-point k-mesh for the field's response in a reduced basis, 3×3×3 k-mesh for the exact exchange in that response): 7.3 min on 32 vCPUs (AMD EPYC).", "Together these used 4.0 vCPU-hours."]}}